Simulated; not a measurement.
{"formula": "Ca2ZnMoN4", "space_group": "Pmn2_1", "property": "second-order optical susceptibility", "method": {"name": "r²SCAN perturbation theory to third order, for the electrons at low frequency with the ions held", "program": "The DFT code, with our own scripts for the figures over directions", "known_error": "In our tests on 17 crystals with gaps over 1.5 eV in r²SCAN, a main entry was typically 15% from the one measured with infrared light and at worst 3 times it, in NaNO₂, and small entries were far rougher."}, "notes": ["The response has local fields but no excitons, and keeps r²SCAN's own gap, which is about 2.6 eV on its k-mesh, though a mesh can miss the band edges.", "d is half of χ⁽²⁾, in Voigt's notation with x, y and z along a, b and c. Symmetry, and Kleinman's at low frequency, gives the entries that aren't listed, and all change sign in the inverted crystal.", "A powder's d is Kurtz and Perry's root mean square over orientations, which ignores phase matching. The largest d is a size, without its sign.", "The remaining notes are on the crystal's structure and ground state.", "The gap in r²SCAN is typically 20 to 30% too narrow, by our tests."], "caution": "The crystal's structure or ground state is in some doubt; see the notes after the results.", "structure": {"cell": {"a": 6.979, "b": 6.316, "c": 5.451}, "sites": [["Ca", "4b", 0.2477, 0.1837, 0], ["Zn", "2a", 0, 0.3357, 0.4855], ["Mo", "2a", 0, 0.661, 0.9794], ["N", "2a", 0, 0.3984, 0.1231], ["N", "2a", 0, 0.6223, 0.6465], ["N", "4b", 0.2296, 0.8106, 0.0518]], "relaxed_in": "r²SCAN", "starting_structure": "a calculated one from the Alexandria database"}, "values": {"powder_d_pm_per_V": 3.84, "largest_d_with_pump_and_harmonic_polarised_alike_pm_per_V": 7.14, "light_polarised_for_that_d": "along c", "d_pm_per_V": {"d33": -7.14, "d32": 4.06, "d31": 2.79}, "refractive_indices_for_light_polarised": {"along a": 2.485, "along b": 2.25, "along c": 2.371}, "miller_ratio_pm_per_V": 0.039}, "ground_state": {"method": "r²SCAN", "program": "dft", "energy_above_hull_meV_per_atom": 41, "magnetic_order": "none"}, "notes_on_the_results": {"notes": ["Miller's ratio is the powder's d over the cube of the mean linear susceptibility. The run bounds its own numerical error at 0.01 pm/V in an entry of d.", "The remaining notes are on the crystal's structure and ground state.", "In a separate calculation of its elastic constants at 0 K, a strain lowered the structure's energy, so it came out mechanically unstable. These values are for it undistorted."]}, "run_times": {"this_property": ["r²SCAN DFPT Raman tensors and χ⁽²⁾ with their ground state (16 atoms, 80 k-points, further k-points of its own for the field's response): 2.2 min on 16 vCPUs (Intel Xeon)."]}}